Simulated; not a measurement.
{"formula": "La2Zn4AlSi3", "space_group": "P-4m2", "property": "plasma frequency and Fermi velocity", "method": {"name": "r²SCAN", "program": "The DFT code and BoltzTraP2 26.3.1", "known_error": "In our tests on 28 metals, its plasma frequencies missed the measured ones by 13% in the median and were mostly too high, most of all in the magnets Fe and FeSn, at 1.7 and 2.6 times the measured."}, "notes": ["BoltzTraP2 interpolated the bands from 680 irreducible k-points. The sums over the Fermi surface are at 300 K, without spin–orbit coupling. The plasma frequency is Drude's, unscreened. All electrons are taken to have one mean free path λ, which isn't calculated. Correlations that make electrons heavier are left out."], "structure": {"cell": {"a": 4.276, "c": 10.317}, "sites": [["La", "2g", 0, 0.5, 0.2487], ["Zn", "1a", 0, 0, 0], ["Zn", "1b", 0.5, 0.5, 0], ["Zn", "2g", 0, 0.5, 0.6332], ["Al", "1c", 0.5, 0.5, 0.5], ["Si", "1d", 0, 0, 0.5], ["Si", "2g", 0, 0.5, 0.8679]], "relaxed_in": "r²SCAN", "starting_structure": "a calculated one from the Alexandria database"}, "values": {"plasma_frequency_eV": 4.05, "rms_fermi_velocity_1e5_m_per_s": 6.64, "resistivity_times_mean_free_path_1e-16_ohm_m2": 21.4, "lowest_plasma_frequency_eV": 3.13, "highest_plasma_frequency_eV": 4.43, "resistivity_times_mean_free_path_along_best_axis_1e-16_ohm_m2": 18.8, "resistivity_times_mean_free_path_along_worst_axis_1e-16_ohm_m2": 29.5}, "ground_state": {"method": "r²SCAN", "program": "dft", "energy_above_hull_meV_per_atom": 27, "magnetic_order": "none"}, "notes_on_the_results": {"notes": ["The plasma frequency is 4.43 eV in the ab plane and 3.13 along c, with a root mean square of 4.05. On their own k-mesh, these sums have 0.27 states per eV and atom at the Fermi level.", "The resistivity times λ is 18.8 × 10⁻¹⁶ Ω m² in the ab plane and 29.5 along c, with a harmonic mean of 21.4."]}, "run_times": {"this_property": ["r²SCAN single point with band energies (10 atoms, 256 k-points, bands at 50 k-points): 19 s on 4 vCPUs (AMD EPYC).", "r²SCAN single point with band energies, 6 runs (10 atoms, 256 k-points): from 12 s (bands at 126 k-points) to 23 s (bands at 680 k-points) on 16 vCPUs (AMD EPYC), summing to 1.8 min.", "BoltzTraP2, band interpolation and Boltzmann transport, 4 runs (10 atoms): from 4 s (5 bands, 50 irreducible k-points) to 6 s (6 bands, 680 irreducible k-points) on 4 vCPUs (AMD EPYC), summing to 20 s.", "Together these used 31 vCPU-minutes."]}}